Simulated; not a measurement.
{"formula": "C2H6KN4O4P", "space_group": "Fdd2", "property": "infrared spectrum", "method": {"name": "r²SCAN+rVV10, from the harmonic vibrations at Γ and the Born charges, with the response to a field in r²SCAN", "program": "dft", "known_error": "In our tests of r²SCAN on 200 measured infrared and Raman lines of 41 crystals, half of the frequencies were within 1.6% and nine in ten within 7%, soft ones worst, but no intensity was compared with a measurement."}, "notes": ["By symmetry, the optical modes are 26A2, seen in Raman spectra alone; and 25A1 + 27B1 + 27B2, seen in both Raman and infrared spectra.", "Only a few kinds of bond are examined in naming a mode's motion, so it may also stretch others.", "The lines are at their harmonic, transverse frequencies. Stability away from Γ wasn't calculated. Intensities are areas, averaged over directions and for a mole of the formula as it's written. A relative one has the largest as 100, and is null where symmetry forbids the line. Brackets give the direction of the field that is absorbed. Only the main shares of the kinetic energy are given.", "Harmonic stretches of bonds to H lie several per cent above the real ones.", "The remaining notes are on the crystal's structure and ground state.", "The gap in r²SCAN+rVV10 is typically 20 to 30% too narrow, by our tests."], "structure": {"cell": {"a": 10.336, "b": 12.542, "c": 10.842}, "sites": [["K", "8a", 0, 0, -0.0043], ["C", "16b", 0.0821, 0.1377, 0.7138], ["P", "8a", 0, 0, 0.3133], ["O", "16b", 0.0178, 0.3607, 0.28], ["O", "16b", 0.032, 0.1003, 0.245], ["N", "16b", 0.0981, 0.2987, 0.9497], ["N", "16b", 0.1219, 0.2288, 0.6562], ["H", "16b", 0.0281, 0.2941, 0.8848], ["H", "16b", 0.0669, 0.2939, 0.679], ["H", "16b", 0.1132, 0.4796, 0.2327]], "relaxed_in": "r²SCAN+rVV10", "starting_structure": "a calculated one from the Materials Project"}, "values": {"infrared_active_lines": 79, "strongest_line_cm-1": 3274, "its_intensity_km_per_mol": 2149, "total_intensity_km_per_mol": 13702, "highest_polar_longitudinal_frequency_cm-1": 3572, "lines": [{"frequency_cm-1": 55, "symmetry": "B1 (∥ a)", "relative_intensity": 0, "raman_active": true, "kinetic_energy": "O 69%", "motion": "turns C₂H₆PO₄N₄ groups"}, {"frequency_cm-1": 84, "symmetry": "B2 (∥ b)", "relative_intensity": 1, "raman_active": true, "kinetic_energy": "K 61%"}, {"frequency_cm-1": 91, "symmetry": "B1 (∥ a)", "relative_intensity": 0, "raman_active": true, "kinetic_energy": "K 94%"}, {"frequency_cm-1": 100, "symmetry": "B2 (∥ b)", "relative_intensity": 0, "raman_active": true, "kinetic_energy": "K 43%, O 21%, N 16%", "motion": "shifts C₂H₆PO₄N₄ groups"}, {"frequency_cm-1": 105, "symmetry": "B2 (∥ b)", "relative_intensity": 0, "raman_active": true, "kinetic_energy": "O 37%, N 25%", "motion": "turns C₂H₆PO₄N₄ groups"}, {"frequency_cm-1": 110, "symmetry": "A2", "relative_intensity": null, "raman_active": true, "kinetic_energy": "K 96%"}, {"frequency_cm-1": 112, "symmetry": "A2", "relative_intensity": null, "raman_active": true, "kinetic_energy": "N 40%, O 33%, P 18%"}, {"frequency_cm-1": 116, "symmetry": "A1 (∥ c)", "relative_intensity": 2, "raman_active": true, "kinetic_energy": "K 77%"}, {"frequency_cm-1": 116, "symmetry": "B1 (∥ a)", "relative_intensity": 0, "raman_active": true, "kinetic_energy": "N 34%, K 34%"}, {"frequency_cm-1": 123, "symmetry": "B1 (∥ a)", "relative_intensity": 0, "raman_active": true, "kinetic_energy": "O 37%, N 36%"}, {"frequency_cm-1": 125, "symmetry": "B2 (∥ b)", "relative_intensity": 0, "raman_active": true, "kinetic_energy": "N 34%, K 28%, O 27%"}, {"frequency_cm-1": 140, "symmetry": "A2", "relative_intensity": null, "raman_active": true, "kinetic_energy": "O 51%, N 28%, C 17%", "motion": "turns C₂H₆PO₄N₄ groups"}, {"frequency_cm-1": 141, "symmetry": "B2 (∥ b)", "relative_intensity": 0, "raman_active": true, "kinetic_energy": "O 44%, K 25%, N 21%"}, {"frequency_cm-1": 145, "symmetry": "A1 (∥ c)", "relative_intensity": 0, "raman_active": true, "kinetic_energy": "O 49%, N 30%, C 17%", "motion": "turns C₂H₆PO₄N₄ groups"}, {"frequency_cm-1": 145, "symmetry": "B1 (∥ a)", "relative_intensity": 0, "raman_active": true, "kinetic_energy": "K 40%, O 30%, N 18%"}, {"frequency_cm-1": 151, "symmetry": "B2 (∥ b)", "relative_intensity": 0, "raman_active": true, "kinetic_energy": "N 70%", "motion": "bends C₂H₆PO₄N₄ groups"}, {"frequency_cm-1": 156, "symmetry": "A2", "relative_intensity": null, "raman_active": true, "kinetic_energy": "N 67%, O 18%", "motion": "bends C₂H₆PO₄N₄ groups"}, {"frequency_cm-1": 162, "symmetry": "A1 (∥ c)", "relative_intensity": 0, "raman_active": true, "kinetic_energy": "O 72%", "motion": "bends C₂H₆PO₄N₄ groups"}, {"frequency_cm-1": 164, "symmetry": "B1 (∥ a)", "relative_intensity": 1, "raman_active": true, "kinetic_energy": "N 46%, O 42%", "motion": "bends C₂H₆PO₄N₄ groups"}, {"frequency_cm-1": 174, "symmetry": "A1 (∥ c)", "relative_intensity": 0, "raman_active": true, "kinetic_energy": "N 68%, O 19%", "motion": "bends C₂H₆PO₄N₄ groups"}, {"frequency_cm-1": 182, "symmetry": "B1 (∥ a)", "relative_intensity": 0, "raman_active": true, "kinetic_energy": "N 73%, O 19%", "motion": "bends C₂H₆PO₄N₄ groups"}, {"frequency_cm-1": 195, "symmetry": "A2", "relative_intensity": null, "raman_active": true, "kinetic_energy": "O 68%", "motion": "bends C₂H₆PO₄N₄ groups"}, {"frequency_cm-1": 200, "symmetry": "B2 (∥ b)", "relative_intensity": 0, "raman_active": true, "kinetic_energy": "O 59%, N 35%", "motion": "bends C₂H₆PO₄N₄ groups"}, {"frequency_cm-1": 237, "symmetry": "B2 (∥ b)", "relative_intensity": 8, "raman_active": true, "kinetic_energy": "O 61%, N 23%", "motion": "bends C₂H₆PO₄N₄ groups"}, {"frequency_cm-1": 239, "symmetry": "A2", "relative_intensity": null, "raman_active": true, "kinetic_energy": "O 43%, N 43%", "motion": "bends C₂H₆PO₄N₄ groups"}, {"frequency_cm-1": 242, "symmetry": "B1 (∥ a)", "relative_intensity": 1, "raman_active": true, "kinetic_energy": "O 62%, N 26%", "motion": "bends C₂H₆PO₄N₄ groups"}, {"frequency_cm-1": 252, "symmetry": "A1 (∥ c)", "relative_intensity": 0, "raman_active": true, "kinetic_energy": "N 44%, O 40%", "motion": "bends C₂H₆PO₄N₄ groups"}, {"frequency_cm-1": 319, "symmetry": "A1 (∥ c)", "relative_intensity": 1, "raman_active": true, "kinetic_energy": "O 59%, N 28%", "motion": "bends C₂H₆PO₄N₄ groups"}, {"frequency_cm-1": 335, "symmetry": "A2", "relative_intensity": null, "raman_active": true, "kinetic_energy": "O 53%, N 33%", "motion": "bends C₂H₆PO₄N₄ groups"}, {"frequency_cm-1": 349, "symmetry": "A1 (∥ c)", "relative_intensity": 0, "raman_active": true, "kinetic_energy": "N 66%, O 27%", "motion": "bends C₂H₆PO₄N₄ groups"}, {"frequency_cm-1": 352, "symmetry": "A2", "relative_intensity": null, "raman_active": true, "kinetic_energy": "N 57%, O 32%", "motion": "bends C₂H₆PO₄N₄ groups"}, {"frequency_cm-1": 387, "symmetry": "B2 (∥ b)", "relative_intensity": 0, "raman_active": true, "kinetic_energy": "O 65%", "motion": "bends C₂H₆PO₄N₄ groups"}, {"frequency_cm-1": 398, "symmetry": "A1 (∥ c)", "relative_intensity": 2, "raman_active": true, "kinetic_energy": "O 73%", "motion": "bends C₂H₆PO₄N₄ groups"}, {"frequency_cm-1": 400, "symmetry": "A2", "relative_intensity": null, "raman_active": true, "kinetic_energy": "O 70%", "motion": "bends C₂H₆PO₄N₄ groups"}, {"frequency_cm-1": 406, "symmetry": "B1 (∥ a)", "relative_intensity": 2, "raman_active": true, "kinetic_energy": "O 50%, P 24%, N 18%", "motion": "bends C₂H₆PO₄N₄ groups"}, {"frequency_cm-1": 418, "symmetry": "B1 (∥ a)", "relative_intensity": 0, "raman_active": true, "kinetic_energy": "O 61%, N 20%", "motion": "bends C₂H₆PO₄N₄ groups"}, {"frequency_cm-1": 420, "symmetry": "B2 (∥ b)", "relative_intensity": 5, "raman_active": true, "kinetic_energy": "O 44%, N 27%", "motion": "bends C₂H₆PO₄N₄ groups"}, {"frequency_cm-1": 537, "symmetry": "A2", "relative_intensity": null, "raman_active": true, "kinetic_energy": "O 48%, P 33%", "motion": "bends C₂H₆PO₄N₄ groups"}, {"frequency_cm-1": 545, "symmetry": "A1 (∥ c)", "relative_intensity": 7, "raman_active": true, "kinetic_energy": "O 48%, P 38%", "motion": "bends C₂H₆PO₄N₄ groups"}, {"frequency_cm-1": 552, "symmetry": "B1 (∥ a)", "relative_intensity": 23, "raman_active": true, "kinetic_energy": "P 42%, O 34%", "motion": "bends C₂H₆PO₄N₄ groups"}, {"frequency_cm-1": 556, "symmetry": "B2 (∥ b)", "relative_intensity": 6, "raman_active": true, "kinetic_energy": "P 46%, O 32%", "motion": "bends C₂H₆PO₄N₄ groups"}, {"frequency_cm-1": 589, "symmetry": "A1 (∥ c)", "relative_intensity": 11, "raman_active": true, "kinetic_energy": "H 41%, N 29%, O 20%", "motion": "bends C₂H₆PO₄N₄ groups"}, {"frequency_cm-1": 603, "symmetry": "B2 (∥ b)", "relative_intensity": 2, "raman_active": true, "kinetic_energy": "H 40%, N 23%, O 22%", "motion": "bends C₂H₆PO₄N₄ groups"}, {"frequency_cm-1": 609, "symmetry": "A2", "relative_intensity": null, "raman_active": true, "kinetic_energy": "H 34%, N 30%, O 23%", "motion": "bends C₂H₆PO₄N₄ groups"}, {"frequency_cm-1": 609, "symmetry": "A1 (∥ c)", "relative_intensity": 15, "raman_active": true, "kinetic_energy": "H 75%", "motion": "bends C₂H₆PO₄N₄ groups"}, {"frequency_cm-1": 614, "symmetry": "B1 (∥ a)", "relative_intensity": 3, "raman_active": true, "kinetic_energy": "H 28%, N 27%, O 23%", "motion": "bends C₂H₆PO₄N₄ groups"}, {"frequency_cm-1": 622, "symmetry": "A2", "relative_intensity": null, "raman_active": true, "kinetic_energy": "H 80%", "motion": "bends C₂H₆PO₄N₄ groups"}, {"frequency_cm-1": 644, "symmetry": "B1 (∥ a)", "relative_intensity": 10, "raman_active": true, "kinetic_energy": "H 81%", "motion": "bends C₂H₆PO₄N₄ groups"}, {"frequency_cm-1": 653, "symmetry": "B2 (∥ b)", "relative_intensity": 2, "raman_active": true, "kinetic_energy": "H 66%, N 18%", "motion": "bends C₂H₆PO₄N₄ groups"}, {"frequency_cm-1": 693, "symmetry": "B2 (∥ b)", "relative_intensity": 0, "raman_active": true, "kinetic_energy": "H 79%", "motion": "bends C₂H₆PO₄N₄ groups"}, {"frequency_cm-1": 753, "symmetry": "A1 (∥ c)", "relative_intensity": 0, "raman_active": true, "kinetic_energy": "C 60%, H 27%", "motion": "bends C₂H₆PO₄N₄ groups"}, {"frequency_cm-1": 754, "symmetry": "A2", "relative_intensity": null, "raman_active": true, "kinetic_energy": "H 51%, C 33%", "motion": "bends C₂H₆PO₄N₄ groups"}, {"frequency_cm-1": 754, "symmetry": "B1 (∥ a)", "relative_intensity": 0, "raman_active": true, "kinetic_energy": "H 58%, C 31%", "motion": "bends C₂H₆PO₄N₄ groups"}, {"frequency_cm-1": 770, "symmetry": "A2", "relative_intensity": null, "raman_active": true, "kinetic_energy": "H 58%, C 34%", "motion": "bends C₂H₆PO₄N₄ groups"}, {"frequency_cm-1": 775, "symmetry": "B1 (∥ a)", "relative_intensity": 5, "raman_active": true, "kinetic_energy": "H 70%, C 24%", "motion": "bends C₂H₆PO₄N₄ groups"}, {"frequency_cm-1": 781, "symmetry": "A1 (∥ c)", "relative_intensity": 0, "raman_active": true, "kinetic_energy": "H 90%", "motion": "bends C₂H₆PO₄N₄ groups"}, {"frequency_cm-1": 788, "symmetry": "B2 (∥ b)", "relative_intensity": 0, "raman_active": true, "kinetic_energy": "C 71%", "motion": "bends C₂H₆PO₄N₄ groups"}, {"frequency_cm-1": 792, "symmetry": "B1 (∥ a)", "relative_intensity": 3, "raman_active": true, "kinetic_energy": "H 63%, C 21%", "motion": "bends C₂H₆PO₄N₄ groups"}, {"frequency_cm-1": 830, "symmetry": "A1 (∥ c)", "relative_intensity": 6, "raman_active": true, "kinetic_energy": "H 75%, C 16%", "motion": "bends C₂H₆PO₄N₄ groups"}, {"frequency_cm-1": 835, "symmetry": "A2", "relative_intensity": null, "raman_active": true, "kinetic_energy": "N 70%", "motion": "stretches P–N symmetrically"}, {"frequency_cm-1": 850, "symmetry": "A1 (∥ c)", "relative_intensity": 0, "raman_active": true, "kinetic_energy": "N 68%", "motion": "stretches P–N symmetrically"}, {"frequency_cm-1": 856, "symmetry": "A2", "relative_intensity": null, "raman_active": true, "kinetic_energy": "H 79%", "motion": "bends C₂H₆PO₄N₄ groups"}, {"frequency_cm-1": 862, "symmetry": "B2 (∥ b)", "relative_intensity": 3, "raman_active": true, "kinetic_energy": "H 84%", "motion": "bends C₂H₆PO₄N₄ groups"}, {"frequency_cm-1": 880, "symmetry": "B1 (∥ a)", "relative_intensity": 8, "raman_active": true, "kinetic_energy": "N 64%, P 18%", "motion": "stretches P–N antisymmetrically"}, {"frequency_cm-1": 889, "symmetry": "B2 (∥ b)", "relative_intensity": 1, "raman_active": true, "kinetic_energy": "N 54%, H 23%, P 16%", "motion": "stretches P–N antisymmetrically"}, {"frequency_cm-1": 1054, "symmetry": "A1 (∥ c)", "relative_intensity": 21, "raman_active": true, "kinetic_energy": "O 71%, P 21%", "motion": "stretches P–O symmetrically"}, {"frequency_cm-1": 1061, "symmetry": "B1 (∥ a)", "relative_intensity": 7, "raman_active": true, "kinetic_energy": "N 61%, H 20%", "motion": "stretches C–N symmetrically"}, {"frequency_cm-1": 1063, "symmetry": "B2 (∥ b)", "relative_intensity": 5, "raman_active": true, "kinetic_energy": "N 65%, H 22%", "motion": "stretches C–N symmetrically"}, {"frequency_cm-1": 1064, "symmetry": "A2", "relative_intensity": null, "raman_active": true, "kinetic_energy": "O 61%, N 21%", "motion": "stretches P–O symmetrically"}, {"frequency_cm-1": 1078, "symmetry": "A1 (∥ c)", "relative_intensity": 4, "raman_active": true, "kinetic_energy": "N 65%, H 19%", "motion": "stretches C–N symmetrically"}, {"frequency_cm-1": 1083, "symmetry": "A2", "relative_intensity": null, "raman_active": true, "kinetic_energy": "N 47%, O 21%, H 17%"}, {"frequency_cm-1": 1114, "symmetry": "B2 (∥ b)", "relative_intensity": 2, "raman_active": true, "kinetic_energy": "H 56%, N 21%, O 21%", "motion": "bends C₂H₆PO₄N₄ groups"}, {"frequency_cm-1": 1117, "symmetry": "B1 (∥ a)", "relative_intensity": 2, "raman_active": true, "kinetic_energy": "H 60%, N 23%", "motion": "bends C₂H₆PO₄N₄ groups"}, {"frequency_cm-1": 1131, "symmetry": "A1 (∥ c)", "relative_intensity": 0, "raman_active": true, "kinetic_energy": "H 58%, N 20%, O 18%", "motion": "bends C₂H₆PO₄N₄ groups"}, {"frequency_cm-1": 1138, "symmetry": "A2", "relative_intensity": null, "raman_active": true, "kinetic_energy": "H 62%, N 20%, O 15%", "motion": "bends C₂H₆PO₄N₄ groups"}, {"frequency_cm-1": 1230, "symmetry": "B2 (∥ b)", "relative_intensity": 26, "raman_active": true, "kinetic_energy": "O 51%, P 43%", "motion": "stretches P–O antisymmetrically"}, {"frequency_cm-1": 1237, "symmetry": "B1 (∥ a)", "relative_intensity": 0, "raman_active": true, "kinetic_energy": "O 51%, P 42%", "motion": "stretches P–O antisymmetrically"}, {"frequency_cm-1": 1418, "symmetry": "A2", "relative_intensity": null, "raman_active": true, "kinetic_energy": "H 57%", "motion": "bends C₂H₆PO₄N₄ groups"}, {"frequency_cm-1": 1427, "symmetry": "A1 (∥ c)", "relative_intensity": 0, "raman_active": true, "kinetic_energy": "H 58%, N 18%", "motion": "bends C₂H₆PO₄N₄ groups"}, {"frequency_cm-1": 1447, "symmetry": "B1 (∥ a)", "relative_intensity": 3, "raman_active": true, "kinetic_energy": "H 61%", "motion": "bends C₂H₆PO₄N₄ groups"}, {"frequency_cm-1": 1450, "symmetry": "B2 (∥ b)", "relative_intensity": 1, "raman_active": true, "kinetic_energy": "H 62%", "motion": "bends C₂H₆PO₄N₄ groups"}, {"frequency_cm-1": 1459, "symmetry": "B1 (∥ a)", "relative_intensity": 5, "raman_active": true, "kinetic_energy": "C 61%, N 24%", "motion": "stretches C–N antisymmetrically"}, {"frequency_cm-1": 1466, "symmetry": "B2 (∥ b)", "relative_intensity": 65, "raman_active": true, "kinetic_energy": "C 59%, N 22%, H 18%", "motion": "stretches C–N antisymmetrically"}, {"frequency_cm-1": 1498, "symmetry": "A1 (∥ c)", "relative_intensity": 2, "raman_active": true, "kinetic_energy": "C 61%, H 24%", "motion": "stretches C–N antisymmetrically"}, {"frequency_cm-1": 1525, "symmetry": "A2", "relative_intensity": null, "raman_active": true, "kinetic_energy": "C 64%, N 18%", "motion": "stretches C–N antisymmetrically"}, {"frequency_cm-1": 1568, "symmetry": "B1 (∥ a)", "relative_intensity": 10, "raman_active": true, "kinetic_energy": "H 70%, C 17%", "motion": "bends C₂H₆PO₄N₄ groups"}, {"frequency_cm-1": 1570, "symmetry": "A2", "relative_intensity": null, "raman_active": true, "kinetic_energy": "H 59%, C 27%", "motion": "bends C₂H₆PO₄N₄ groups"}, {"frequency_cm-1": 1606, "symmetry": "B2 (∥ b)", "relative_intensity": 20, "raman_active": true, "kinetic_energy": "H 70%, C 16%", "motion": "bends C₂H₆PO₄N₄ groups"}, {"frequency_cm-1": 1608, "symmetry": "A1 (∥ c)", "relative_intensity": 8, "raman_active": true, "kinetic_energy": "H 59%, C 24%", "motion": "bends C₂H₆PO₄N₄ groups"}, {"frequency_cm-1": 1654, "symmetry": "B2 (∥ b)", "relative_intensity": 4, "raman_active": true, "kinetic_energy": "C 47%, H 30%"}, {"frequency_cm-1": 1657, "symmetry": "A1 (∥ c)", "relative_intensity": 17, "raman_active": true, "kinetic_energy": "H 40%, C 38%"}, {"frequency_cm-1": 1691, "symmetry": "A2", "relative_intensity": null, "raman_active": true, "kinetic_energy": "H 48%, C 30%, N 17%"}, {"frequency_cm-1": 1705, "symmetry": "B1 (∥ a)", "relative_intensity": 39, "raman_active": true, "kinetic_energy": "C 44%, H 33%"}, {"frequency_cm-1": 3274, "symmetry": "B2 (∥ b)", "relative_intensity": 100, "raman_active": true, "kinetic_energy": "H 93%", "motion": "stretches N–H"}, {"frequency_cm-1": 3275, "symmetry": "A1 (∥ c)", "relative_intensity": 17, "raman_active": true, "kinetic_energy": "H 93%", "motion": "stretches N–H"}, {"frequency_cm-1": 3277, "symmetry": "B1 (∥ a)", "relative_intensity": 22, "raman_active": true, "kinetic_energy": "H 93%", "motion": "stretches N–H"}, {"frequency_cm-1": 3306, "symmetry": "A2", "relative_intensity": null, "raman_active": true, "kinetic_energy": "H 93%", "motion": "stretches N–H"}, {"frequency_cm-1": 3340, "symmetry": "A2", "relative_intensity": null, "raman_active": true, "kinetic_energy": "H 94%", "motion": "stretches N–H"}, {"frequency_cm-1": 3343, "symmetry": "A1 (∥ c)", "relative_intensity": 1, "raman_active": true, "kinetic_energy": "H 94%", "motion": "stretches N–H"}, {"frequency_cm-1": 3367, "symmetry": "B2 (∥ b)", "relative_intensity": 61, "raman_active": true, "kinetic_energy": "H 94%", "motion": "stretches N–H"}, {"frequency_cm-1": 3372, "symmetry": "B1 (∥ a)", "relative_intensity": 20, "raman_active": true, "kinetic_energy": "H 94%", "motion": "stretches N–H"}, {"frequency_cm-1": 3563, "symmetry": "B1 (∥ a)", "relative_intensity": 18, "raman_active": true, "kinetic_energy": "H 92%", "motion": "stretches N–H"}, {"frequency_cm-1": 3565, "symmetry": "B2 (∥ b)", "relative_intensity": 4, "raman_active": true, "kinetic_energy": "H 92%", "motion": "stretches N–H"}, {"frequency_cm-1": 3566, "symmetry": "A1 (∥ c)", "relative_intensity": 15, "raman_active": true, "kinetic_energy": "H 92%", "motion": "stretches N–H"}, {"frequency_cm-1": 3570, "symmetry": "A2", "relative_intensity": null, "raman_active": true, "kinetic_energy": "H 92%", "motion": "stretches N–H"}]}, "ground_state": {"method": "r²SCAN+rVV10", "program": "dft", "energy_above_hull_meV_per_atom": 30, "magnetic_order": "none"}, "notes_on_the_results": {"notes": ["The Born charges, as means over directions and each element's atoms, are 1.28 for K, 1.86 for C, 3.18 for P, −1.48 for O, −1.32 for N and 0.50 for H. A line's dipole needn't follow from the mean Born charges, since their principal values run from 0.33 to 2.94 for C, from 2.65 to 3.82 for P, from −2.28 to −0.71 for O, from −2.59 to −0.67 for N and from 0.11 to 1.17 for H."]}, "run_times": {"this_property": ["r²SCAN+rVV10 finite-difference Γ-point phonons with their ground state (36 atoms, 3×3×3 k-mesh): 3.5 min on 16 vCPUs (AMD EPYC).", "r²SCAN DFPT permittivity and Born charges with their ground state (36 atoms, 3×3×3 k-mesh, further k-points of its own for the field's response): 13 s on 16 vCPUs (AMD EPYC).", "Together these used 60 vCPU-minutes."]}}